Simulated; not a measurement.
{"material": "amorphous B₆₁Si₂₃Y₁₆ oxide", "family": "silicate glasses and oxynitrides", "design": {"base": "B", "second": "Y", "second_percent": 16, "third": "Si", "third_percent": 23, "fourth": null, "fourth_percent": 0, "nitrogen": 0}, "nominal_atomic_percent": {"B": 23.33, "O": 61.76, "Si": 8.8, "Y": 6.12}, "method": "One cell of this glass, which learned potentials quenched from the melt and DFT then relaxed. One cell's values scatter about the glass's. Springs kept the hot anions from pairing. So fast a quench leaves more disorder than a real glass has, and the composition may really crystallise or unmix. VASP then calculated the cells in r²SCAN+rVV10 at one k-point, without spin. A learned potential proposes how the ions follow a strain or a field, and directions in which it slides are pinned. That can leave one cell's modulus a fifth too high. The moduli are Voigt's averages, an upper bound. Neighbours are counted within 1.32 times the cation's usual distance to its three nearest anions, and their means are over the cations. The mean bond length averages each kind of bond's median. The formation energy is from the elements' crystals and molecules, with no correction. The electrons' responses are plain r²SCAN's. The spectrum is of independent electrons on a finer mesh, with the empty bands raised by HSE06's shift. Tauc's line is fitted where α is 30,000 to 200,000 per cm, and no gap is given where it ends well below the cells' lowest transitions. The index is at 633 nm, from ε∞ in a finite field, with that spectrum's dispersion.", "check_against_measurements": {"summary": "Against measurements on dense films and bulk glasses of oxides and oxynitrides, this method's mean error, and its root-mean-square error in a change, were: density 1% low and 5% (45 cases); Young's modulus 18% low and 21% (29 cases); index 1% high and 3% (34 cases); dielectric constant κ 3% low and 37% (76 cases); Tauc gap 13% low and 23% (31 cases, and 1 with no value). Over amorphous materials of all sorts, they were 1% high and 2% for 50 bond lengths, and 1% high and 13% for 53 coordination numbers. No formation energy or thermal conductivity was compared.", "properties": {"density": {"bar": "met", "least_change_taken_as_resolved": "12%"}, "Young's modulus": {"bar": "missed, with an error in a change of 21% (23% among films), against a bar of 11% and 64% for predicting no change", "least_change_taken_as_resolved": "26%"}, "refractive index": {"bar": "missed, with an error in a change of 4.1% among films, against a bar of 3.5% and 19% for predicting no change", "least_change_taken_as_resolved": "7%"}, "dielectric constant κ": {"bar": "missed, with an error in a change of 37% (45% among films), against a bar of 15% and 90% for predicting no change", "least_change_taken_as_resolved": "57%"}, "Tauc gap": {"bar": "missed, with an error in a change of 23%, against a bar of 9% and 39% for predicting no change", "least_change_taken_as_resolved": "26%"}, "mean bond length": {"bar": "missed, with an error in a change of 2.7% among films, against a bar of 2% and 22% for predicting no change", "least_change_taken_as_resolved": "4%"}, "mean coordination number": {"bar": "missed, with an error in a change of 13% (15% among films), against a bar of 10% and 69% for predicting no change", "least_change_taken_as_resolved": "17%"}}}, "atoms_in_the_cell": {"B": 24, "O": 63, "Si": 9, "Y": 6}, "density_g_per_cm3": 2.753, "youngs_modulus_gpa": 77.686, "mean_coordination": 3.949, "mean_bond_length_angstrom": 1.703, "formation_energy_ev_per_atom": -2.863, "static_dielectric_constant": 6.11, "refractive_index": 1.598, "tauc_gap_ev": 6.921, "bulk_modulus_gpa": 51.594, "shear_modulus_gpa": 31.098, "electronic_dielectric_constant": 2.519, "hse06_gap_between_levels_at_gamma_ev": 6.614, "failures": [], "structure_from_the_learned_potential": {"cubic_cell_side_angstrom": 10.774, "positions_angstrom": {"B": [[1.137, 9.098, 9.934], [9.72, 8.634, 10.615], [2.919, 6.602, 5.188], [5.912, 8.396, 6.929], [8.092, 3.04, 9.785], [1.806, 0.768, 10.411], [2.809, 2.948, 10.229], [6.215, 7.83, 2.365], [7.749, 1.109, 0.732], [3.114, 5.963, 2.767], [10.073, 3.519, 8.409], [8.391, 8.343, 6.261], [10.723, 3.788, 3.553], [1.033, 3.211, 1.303], [10.109, 4.136, 10.74], [5.62, 2.035, 3.967], [9.165, 0.115, 8.592], [5.712, 0.079, 10.581], [3.108, 5.425, 7.204], [4.369, 2.299, 6.544], [10.616, 3.913, 6.08], [9.092, 5.988, 5.566], [7.831, 6.273, 3.416], [4.747, 3.961, 2.499]], "O": [[4.665, 2.675, 2.978], [8.209, 5.684, 4.565], [10.718, 4.229, 9.403], [3.982, 3.45, 9.772], [8.708, 7.771, 10.563], [3.705, 10.476, 1.954], [10.725, 5.223, 3.399], [1.342, 9.598, 2.38], [7.246, 8.084, 7.04], [2.975, 10.159, 6.951], [9.83, 5.026, 6.167], [2.859, 5.354, 5.788], [2.845, 6.778, 3.839], [2.152, 5.452, 8.107], [1.692, 0.971, 0.972], [4.473, 5.512, 7.517], [3.561, 9.708, 4.356], [5.633, 4.475, 1.683], [1.605, 10.398, 9.711], [5.632, 0.597, 3.723], [6.144, 7.414, 1.081], [8.674, 4.085, 10.687], [5.211, 1.234, 10.073], [2.995, 2.376, 6.613], [8.113, 1.739, 10.373], [10.26, 0.686, 8.411], [5.318, 9.061, 5.943], [3.68, 4.724, 3.068], [2.179, 1.133, 3.607], [9.78, 9.559, 3.598], [2.241, 1.826, 9.631], [6.855, 0.021, 0.575], [8.191, 1.363, 1.976], [3.041, 7.685, 6.001], [9.212, 7.284, 5.997], [6.901, 2.635, 3.914], [9.92, 9.516, 0.908], [5.197, 2.316, 7.647], [8.806, 3.08, 8.533], [0.481, 3.482, 4.939], [2.19, 3.623, 0.492], [1.937, 8.168, 10.453], [8.468, 5.968, 2.208], [3.982, 6.653, 9.925], [9.462, 3.218, 3.307], [10.638, 3.011, 0.678], [10.585, 5.425, 0.66], [6.629, 3.474, 9.636], [5.14, 9.649, 10.299], [8.672, 9.602, 5.933], [0.266, 0.035, 5.677], [1.126, 3.347, 2.65], [5.154, 8.035, 8.028], [5.39, 8.878, 2.679], [4.855, 2.336, 5.257], [8.837, 1.003, 4.54], [10.632, 8.748, 9.571], [6.841, 7.204, 3.41], [0.039, 3.201, 7.238], [2.891, 6.397, 1.526], [10.672, 7.474, 2.263], [8.113, 10.208, 8.758], [6.48, 6.324, 9.251]], "Si": [[4.984, 6.509, 8.685], [10.142, 5.981, 2.13], [9.677, 10.474, 4.957], [4.664, 10.206, 3.297], [5.311, 2.609, 9.23], [3.644, 9.21, 5.895], [8.339, 2.068, 3.435], [2.172, 0.21, 2.351], [10.59, 9.075, 2.321]], "Y": [[1.418, 0.849, 7.249], [1.873, 5.85, 10.198], [3.898, 8.28, 0.756], [6.984, 5.375, 0.369], [6.994, 8.548, 9.604], [2.752, 3.012, 4.399]]}}, "structure_relaxed_by_dft": {"cubic_cell_side_angstrom": 10.74, "positions_angstrom": {"B": [[1.123, 9.069, 9.887], [9.681, 8.576, 10.57], [2.888, 6.594, 5.175], [5.919, 8.363, 6.902], [8.066, 3.021, 9.748], [1.789, 0.779, 10.371], [2.801, 2.955, 10.174], [6.19, 7.796, 2.37], [7.733, 1.077, 0.722], [3.064, 5.958, 2.76], [10.054, 3.5, 8.385], [8.389, 8.316, 6.235], [10.703, 3.777, 3.542], [1.049, 3.19, 1.295], [10.083, 4.114, 10.716], [5.604, 2.049, 3.935], [9.129, 0.089, 8.582], [5.662, 0.08, 10.556], [3.091, 5.383, 7.175], [4.375, 2.286, 6.521], [10.597, 3.891, 6.07], [9.093, 5.97, 5.567], [7.796, 6.226, 3.437], [4.713, 3.974, 2.482]], "O": [[4.637, 2.68, 2.947], [8.182, 5.654, 4.592], [10.69, 4.225, 9.374], [3.968, 3.462, 9.706], [8.679, 7.694, 10.541], [3.695, 10.446, 1.946], [10.718, 5.219, 3.408], [1.333, 9.58, 2.362], [7.245, 8.025, 7.0], [2.987, 10.149, 6.955], [9.828, 5.012, 6.18], [2.83, 5.334, 5.757], [2.792, 6.782, 3.827], [2.135, 5.409, 8.08], [1.689, 0.991, 0.967], [4.459, 5.469, 7.485], [3.548, 9.686, 4.353], [5.598, 4.512, 1.678], [1.576, 10.373, 9.68], [5.625, 0.609, 3.695], [6.137, 7.413, 1.068], [8.65, 4.054, 10.664], [5.167, 1.253, 10.085], [2.997, 2.375, 6.595], [8.088, 1.707, 10.322], [10.217, 0.675, 8.394], [5.32, 9.045, 5.927], [3.647, 4.731, 3.066], [2.18, 1.137, 3.61], [9.732, 9.559, 3.577], [2.221, 1.835, 9.58], [6.826, 10.731, 0.562], [8.177, 1.333, 1.965], [3.05, 7.664, 6.001], [9.234, 7.28, 5.949], [6.881, 2.661, 3.853], [9.875, 9.48, 0.886], [5.202, 2.269, 7.624], [8.783, 3.065, 8.498], [0.477, 3.45, 4.924], [2.2, 3.617, 0.489], [1.928, 8.147, 10.416], [8.447, 5.937, 2.228], [3.976, 6.63, 9.892], [9.437, 3.228, 3.263], [10.622, 2.979, 0.664], [10.559, 5.396, 0.674], [6.611, 3.461, 9.607], [5.074, 9.625, 10.258], [8.635, 9.589, 5.915], [0.272, 0.035, 5.66], [1.136, 3.337, 2.641], [5.148, 7.998, 7.998], [5.371, 8.846, 2.687], [4.86, 2.343, 5.233], [8.814, 1.038, 4.536], [10.59, 8.691, 9.52], [6.788, 7.141, 3.415], [0.059, 3.166, 7.223], [2.839, 6.381, 1.514], [10.632, 7.463, 2.259], [8.088, 10.126, 8.752], [6.471, 6.285, 9.215]], "Si": [[4.973, 6.472, 8.647], [10.117, 5.967, 2.139], [9.638, 10.46, 4.944], [4.652, 10.178, 3.292], [5.292, 2.601, 9.2], [3.646, 9.192, 5.894], [8.321, 2.077, 3.406], [2.165, 0.224, 2.345], [10.544, 9.061, 2.307]], "Y": [[1.415, 0.857, 7.232], [1.85, 5.851, 10.153], [3.868, 8.252, 0.76], [6.982, 5.365, 0.372], [6.944, 8.506, 9.625], [2.751, 3.024, 4.394]]}}, "run_times": ["melt and quench on the learned potential PET-MAD-S 1.6 (with VASP's single points, to correct its pressure), 6 runs (102 atoms): 3,159 to 7,016 s each on 4 vCPUs (AMD EPYC, Intel Xeon).", "r²SCAN+rVV10 relaxation in VASP, 6 runs (102 atoms): 254 to 556 s each on 16 vCPUs (AMD EPYC, Intel Xeon).", "r²SCAN response to a field in VASP, 4 runs (102 atoms): 812 to 1,763 s each on 16 vCPUs (AMD EPYC, Intel Xeon).", "r²SCAN+rVV10 force constants in VASP, 4 runs (102 atoms): 407 to 1,112 s each on 16 vCPUs (AMD EPYC, Intel Xeon).", "r²SCAN+rVV10 elastic constants in VASP, 6 runs (102 atoms): 696 to 916 s each on 16 vCPUs (AMD EPYC, Intel Xeon).", "HSE06 levels in VASP, 4 runs (102 atoms): 114 to 207 s each on 16 vCPUs (AMD EPYC).", "r²SCAN optical spectrum in VASP, 4 runs (102 atoms): 366 to 490 s each on 16 vCPUs (AMD EPYC)."]}